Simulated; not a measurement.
{"formula": "Lu4(Te4O10)(SO4)4", "space_group": "P-1", "property": "effective masses", "method": {"name": "r²SCAN without spin–orbit coupling or phonons, as the bare bands' conductivity masses, averaged over each edge's carriers at 300 K", "program": "The DFT code and BoltzTraP2 26.3.1", "known_error": "We have no test on bands as narrow as its holes', whose masses depend strongly on the functional, and whose real carriers often hop as small polarons, while in our tests the electrons' masses of 12 semiconductors were 8% off HSE06's."}, "notes": ["A carrier's mass is the harmonic mean over directions.", "The distance to the next band is the least at one k-point, among the states within 0.1 eV of the edge.", "Spin–orbit coupling on its heavy atoms can change the masses markedly.", "r²SCAN puts lutetium's filled 4f level too high, so it may form the valence top here or mix into it, where a real crystal's doesn't.", "Coordinates of k are in the reciprocal axes of the conventional cell.", "The remaining notes are on the crystal's structure and ground state.", "The gap in r²SCAN is typically 20 to 30% too narrow, by our tests."], "values": {"electron_mass_mₑ": 1.3, "electron_masses_by_direction_mₑ": {"along c": 0.51, "at 3° from a": 4.0, "at 2° from the normal to the ac plane": 15}, "electron_density_of_states_mass_mₑ": 3.2, "effective_density_of_conduction_states_at_300_K_per_cm3": 1.4e+20, "conduction_bottom_at": "near k = (0.43, 0.33, 0)", "distance_to_the_next_conduction_band_eV": 0.58, "hole_mass_mₑ": 8.4, "hole_masses_by_direction_mₑ": {"at 5° from the normal to the ab plane": 4.9, "at 8° from the normal to the bc plane": 9.2, "at 8° from b": 22}, "hole_density_of_states_mass_mₑ": 8.0, "effective_density_of_valence_states_at_300_K_per_cm3": 5.7e+20, "valence_top_at": "near k = (0.37, 0.18, −0.17)", "distance_to_the_next_valence_band_eV": 0.02}, "structure": {"cell": {"a": 5.336, "b": 8.216, "c": 13.218, "alpha": 88.82, "beta": 87.53, "gamma": 72.7}, "sites": [["Lu", "2i", 0.0946, 0.2312, 0.3798], ["Lu", "2i", 0.2349, 0.2247, 0.8739], ["Te", "2i", 0.4473, 0.5739, 0.365], ["Te", "2i", 0.458, 0.4451, 0.1169], ["S", "2i", 0.1126, 0.0845, 0.1265], ["S", "2i", 0.2693, 0.0764, 0.6211], ["O", "2i", 0.0479, 0.1901, 0.2191], ["O", "2i", 0.1078, 0.9813, 0.8938], ["O", "2i", 0.1278, 0.5889, 0.133], ["O", "2i", 0.1479, 0.1633, 0.7151], ["O", "2i", 0.1543, 0.1973, 0.0433], ["O", "2i", 0.1545, 0.9414, 0.596], ["O", "2i", 0.2165, 0.207, 0.5389], ["O", "2i", 0.254, 0.5647, 0.5754], ["O", "2i", 0.3091, 0.4013, 0.332], ["O", "2i", 0.3547, 0.9434, 0.1401], ["O", "2i", 0.3904, 0.4055, 0.9617], ["O", "2i", 0.409, 0.4182, 0.7718], ["O", "2i", 0.4451, 0.994, 0.3682]], "relaxed_in": "r²SCAN", "starting_structure": "a measured one from the Crystallography Open Database"}, "ground_state": {"method": "r²SCAN", "program": "dft", "energy_above_hull_meV_per_atom": 0, "magnetic_order": "none"}, "run_times": {"this_property": ["r²SCAN single point with band energies, 6 runs (38 atoms, 24 k-points): from 13 s (bands at 2 k-points) to 2.1 min (bands at 320 k-points) on 16 vCPUs (AMD EPYC), summing to 6.0 min.", "BoltzTraP2, band interpolation and Boltzmann transport (38 atoms, 12 bands, 592 irreducible k-points): 12 s on 4 vCPUs (AMD EPYC).", "Together these used 97 vCPU-minutes."]}}